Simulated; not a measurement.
{"formula": "SnF2", "space_group": "C2/c", "property": "surface energy and band edges", "of": {"face": "(0 0 1)", "termination": "F, with Sn at 1.31 Å beneath it as cut"}, "method": {"name": "r²SCAN on a slab", "program": "dft"}, "notes": ["The cut isn't flat, but goes round some atoms.", "The slab is bare and stoichiometric. A learned potential (PET-OMat) chose its cut and starting positions, from which r²SCAN relaxed it.", "The values leave out spin–orbit coupling.", "The remaining notes are on the crystal's structure and ground state.", "The gap of a halide in r²SCAN is typically 25 to 35% too narrow, by our tests."], "caution": "Some of these results are doubtful; see the notes after them.", "values": {"surface_energy_J_per_m2": null, "ionisation_energy_eV": null, "electron_affinity_eV": null}, "structure": {"cell": {"a": 13.313, "b": 4.889, "c": 13.771, "beta": 109.55}, "sites": [["Sn", "8f", 0.1178, 0.0292, 0.1859], ["Sn", "8f", 0.1273, 0.489, 0.9415], ["F", "8f", 0.0278, 0.3172, 0.5814], ["F", "8f", 0.1144, 0.2147, 0.8196], ["F", "8f", 0.1784, 0.1588, 0.0424], ["F", "8f", 0.2376, 0.2447, 0.6932]], "relaxed_in": "r²SCAN", "starting_structure": "a measured one from the Crystallography Open Database", "slab": {"atoms": 24, "thickness_A": 13.0, "surface_cell": {"a": 4.89, "b": 7.09, "gamma": 110.2}}}, "ground_state": {"method": "r²SCAN", "program": "dft", "energy_above_hull_meV_per_atom": 0, "magnetic_order": "none"}, "notes_on_the_results": {"notes": ["More than 3.5 Å below the face, neighbouring atoms move 0.5 Å against each other as the slab relaxes, so it may no longer be a piece of this crystal. So its figures are unreliable, and none is given as a value.", "The cut breaks 6.1 Sn–F (2.45 Å) bonds per nm², besides 12.3 Sn–F (2.62 to 2.84 Å) contacts, for the two new faces together."], "on_the_method": {"known_error": "None applies, since it gives no value."}}, "run_times": {"this_property": ["The learned potential PET-OMat, first guess at the structure, which DFT may not use (24 atoms): 15 s on 4 vCPUs (AMD EPYC).", "The learned potential PET-OMat, screening and relaxations of candidate slabs, 3 runs (at most 128 atoms): from 1.7 min (1 face) to 9.3 min (15 faces) on 16 vCPUs, summing to 14 min.", "r²SCAN relaxation in a fixed cell, 8 runs (cell with vacuum): from 18 s (24 atoms, 12 k-points, 10 steps) to 3.1 min (120 atoms, 6 k-points, 7 steps) on 16 vCPUs, summing to 9.7 min.", "r²SCAN single point, 9 runs (cell with vacuum): from 6 s (24 atoms, 15 k-points) to 54 s (120 atoms, 6 k-points) on 16 vCPUs, summing to 4.6 min.", "r²SCAN single point, 5 runs: from 16 s (24 atoms, 30 k-points) to 26 s (48 atoms, 3 k-points, cell with vacuum) on 4 vCPUs (AMD EPYC), summing to 1.7 min.", "r²SCAN single point with band energies, 3 runs (cell with vacuum): from 66 s (72 atoms, 10 k-points, bands at 18 k-points) to 2.6 min (120 atoms, 6 k-points, bands at 17 k-points) on 16 vCPUs (AMD EPYC), summing to 4.8 min.", "r²SCAN single point with band energies, 2 runs (24 atoms, bands at 1 k-point): 9 s (16 k-points) and 12 s (25 k-points) on 4 vCPUs (AMD EPYC).", "HSE06 single point, 4 runs: from 14 s (24 atoms, 16 k-points) to 78 s (72 atoms, 2 k-points, cell with vacuum) on 16 vCPUs (AMD EPYC), summing to 3.5 min.", "Together these used 10 vCPU-hours.", "These runs were for 5 cuts of its faces together."]}}